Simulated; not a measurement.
{"formula": "TeO2", "space_group": "P2_12_12_1", "property": "lattice thermal conductivity", "of": {"temperature_K": 300}, "method": {"name": "the phonons' Boltzmann equation with three-phonon, four-phonon and isotope scattering, and wave-like tunnelling between branches, on forces from r²SCAN", "program": "The DFT code, phono3py 4.13 and FourPhonon 1.3, with our own scripts for the force constants", "known_error": "In our test of r²SCAN near 300 K on 44 crystals that are bonded in three dimensions, it lay typically 13% above single crystals' measured values and 50% above polycrystals', and one in ten was off by a factor of 2."}, "notes": ["The conductivity is a mean over directions, for the perfect lattice as it is at 0 K, whether or not that survives to this temperature.", "The force constants were fitted to the forces in 118 randomly displaced supercells, with Born charges found by perturbation theory with r²SCAN.", "The strongest bonds set the cubic forces' share, which says little of a loosely held atom.", "The carriers' medians are weighted by the heat that each mode carries, and that of the free path needn't be the product of the other two. These medians follow whichever modes still carry the heat, so more scattering can raise them.", "Branches are counted from the lowest at each wavevector.", "The phonons' mesh has 847 wavevectors, and a listed mode's share of the heat is that of all its equivalent wavevectors together. The modes nearest Γ also stand for the longer waves that the mesh misses, so their shares, and those of the lowest frequencies, depend on the mesh.", "Tunnelling between branches is in the conductivity, and is left out of the shares of the heat and of the medians. Tunnelling isn't calculated again for any figure in grains, with one isotope or without four-phonon scattering.", "The grains' walls are taken to scatter every phonon.", "Wavevectors q are in the reciprocal axes of the conventional cell.", "The values leave out spin–orbit coupling.", "The remaining notes are on the crystal's structure and ground state.", "The gap in r²SCAN is typically 20 to 30% too narrow, by our tests.", "With spin–orbit coupling a gap in r²SCAN is usually too narrow, so it needn't be nearer the real one than the gap without."], "values": {"conductivity_W_per_m_K": 2.5, "conductivity_by_axis_W_per_m_K": {"a": 2.9, "b": 2.4, "c": 2.4}, "isotopically_pure_conductivity_W_per_m_K": 2.6, "conductivity_in_100_nm_grains_W_per_m_K": 1.9, "lattice_thermal_diffusivity_mm2_per_s": 1.2, "isochoric_heat_capacity_MJ_per_m3_K": 2.05, "heat_carriers": {"median_free_path_nm": 23, "median_speed_km_per_s": 2.1, "median_lifetime_ps": 11, "percent_of_heat_capacity_that_carries_half_the_heat": 0.86}, "frequency_below_which_heat_is_carried_cm-1": {"50%": 38, "90%": 185}, "percent_of_heat_by_frequency_cm-1": {"0 to 50": 62, "50 to 100": 22, "100 to 150": 4, "150 to 200": 3, "200 to 250": 1, "250 to 300": 2, "300 to 350": 1, "over 350": 5}, "percent_of_heat_by_branch": {"1": 26, "2": 22, "3": 24, "4": 6, "5": 3, "6": 2, "7 to 36": 15}, "modes_that_carry_the_most_heat": [{"branch": 1, "at": "q = (1/11, 0, 0)", "equivalent_wavevectors": 2, "frequency_cm-1": 15, "speed_km_per_s": 2.6, "lifetime_ps": 80, "percent_of_heat": 2.5}, {"branch": 3, "at": "q = (0, 1/11, 0)", "equivalent_wavevectors": 2, "frequency_cm-1": 20, "speed_km_per_s": 3.1, "lifetime_ps": 61, "percent_of_heat": 2.3}, {"branch": 3, "at": "q = (1/11, 0, 0)", "equivalent_wavevectors": 2, "frequency_cm-1": 23, "speed_km_per_s": 3.3, "lifetime_ps": 48, "percent_of_heat": 2.3}, {"branch": 3, "at": "q = (1/11, 1/11, 0)", "equivalent_wavevectors": 4, "frequency_cm-1": 30, "speed_km_per_s": 3.1, "lifetime_ps": 34, "percent_of_heat": 2.3}, {"branch": 1, "at": "q = (1/11, 1/11, 1/7)", "equivalent_wavevectors": 8, "frequency_cm-1": 22, "speed_km_per_s": 2.1, "lifetime_ps": 38, "percent_of_heat": 2.2}, {"branch": 1, "at": "q = (0, 0, 1/7)", "equivalent_wavevectors": 2, "frequency_cm-1": 14, "speed_km_per_s": 2.7, "lifetime_ps": 84, "percent_of_heat": 2.1}, {"branch": 2, "at": "q = (0, 1/11, 1/7)", "equivalent_wavevectors": 4, "frequency_cm-1": 20, "speed_km_per_s": 2.4, "lifetime_ps": 54, "percent_of_heat": 2.0}, {"branch": 1, "at": "q = (0, 1/11, 0)", "equivalent_wavevectors": 2, "frequency_cm-1": 13, "speed_km_per_s": 2.1, "lifetime_ps": 100, "percent_of_heat": 1.9}], "heat_capacity_weighted_anharmonic_linewidth_percent_of_frequency": 3.0, "cubic_forces_at_classical_thermal_displacements_percent_of_harmonic": 15, "four_phonon_percent_of_heat_carrying_phonons_scattering": 11, "tunnelling_percent_of_conductivity": 8}, "measured": ["Measured on TeO2 (paratellurite, P41212): thermal conductivity 3 W/(m K) (single crystal).", "Measured on TeO2 (paratellurite, P41212): thermal conductivity 3 W/(m K) (in the basal plane)."], "structure": {"cell": {"a": 4.433, "b": 4.882, "c": 8.785}, "sites": [["Te", "4a", 0.1184, 0.0321, 0.3975], ["O", "4a", 0.1712, 0.2464, 0.2246], ["O", "4a", 0.2252, 0.3572, 0.5397]], "relaxed_in": "r²SCAN", "starting_structure": "a measured one from the Crystallography Open Database"}, "ground_state": {"method": "r²SCAN", "program": "dft", "energy_above_hull_meV_per_atom": 0, "magnetic_order": "none"}, "notes_on_the_results": {"notes": ["The conductivity would be 11% higher without four-phonon scattering, and 1% higher in the relaxation-time approximation.", "Our own correction for the longest sound waves, which phono3py's mesh samples poorly, gives 13% of the conductivity.", "A separate calculation of its harmonic spectrum, by frozen waves, found no imaginary mode at its own wavevectors."]}, "run_times": {"this_property": ["Drawing of randomly displaced supercells: 2 s on 4 vCPUs (AMD EPYC).", "r²SCAN single point, 58 runs: from 10 s (36 atoms, 6 k-points) to 22 s (60 atoms, 4 k-points) on 4 vCPUs (AMD EPYC), summing to 15 min.", "r²SCAN single point, 64 runs: from 7 s to 16 s (both of those: 60 atoms, 2×2×2 k-mesh) on 16 vCPUs (AMD EPYC), summing to 10 min.", "r²SCAN DFPT permittivity and Born charges with their ground state (12 atoms, 48 k-points, further k-points of its own for the field's response): 16 s on 16 vCPUs (AMD EPYC).", "phono3py and FourPhonon, phonon Boltzmann transport with three-phonon scattering and randomly sampled four-phonon processes, after a fit of force constants to given forces (12 atoms, 847 three-phonon q-points): 5.4 min on 16 vCPUs (AMD EPYC).", "Together these used 5.2 vCPU-hours."]}}